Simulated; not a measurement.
{"formula": "MgGeN2", "space_group": "Cm", "property": "point defect", "of": {"defect": "N vacancy", "site": ["N", "2a", 0.4428, 0, 0.7956]}, "method": {"name": "HSE06 supercell at one k-point, with the atoms held where r²SCAN left them after a search in PBEsol, and corrected for its size", "program": "VASP 6.6.1, with our DFT code for the band gap and the permittivities, and pydefect 0.10.1 for the correction", "known_error": "Seven anion vacancies' levels were 0.5 eV from measured ones on average."}, "notes": ["The remaining notes are on the crystal's structure and ground state.", "The gap in r²SCAN is typically 20 to 30% too narrow, by our tests."], "caution": "Some of these results are doubtful; see the notes after them.", "values": {"host_band_gap_eV": 2.76, "stable_charges": [1, 0], "further_charges_may_be_stable": true, "transition_levels": [{"charges": "+1/0", "above_valence_band_eV": 2.6, "below_conduction_band_eV": 0.16}]}, "structure": {"cell": {"a": 10.547, "b": 3.149, "c": 5.738, "beta": 98.56}, "sites": [["Mg", "2a", 0, 0, 0], ["Mg", "2a", 0.2491, 0, 0.7536], ["Ge", "2a", 0.4955, 0, 0.5144], ["Ge", "2a", 0.7463, 0, 0.2661], ["N", "2a", 0.2004, 0, 0.0944], ["N", "2a", 0.4428, 0, 0.7956], ["N", "2a", 0.6728, 0, 0.5405], ["N", "2a", 0.9296, 0, 0.3325]], "relaxed_in": "r²SCAN", "starting_structure": "a calculated one from the Alexandria database"}, "ground_state": {"method": "r²SCAN", "program": "our DFT code", "energy_above_hull_meV_per_atom": 99, "magnetic_order": "none"}, "notes_on_the_results": {"notes": ["Charges from +3 to −1 were calculated, in a supercell of 80 atoms whose images lie 10.5 Å apart. There, at one mean-value k-point, away from Γ, VASP relaxed eleven defect structures with PBEsol, and then, with r²SCAN, the best at each charge that the defect held. A relaxation stops, often at its first step in the second functional, once it is predicted to gain under 4 meV more in the first or 8 meV in the second, and that gain is counted. One that runs out of steps may have up to 50 meV left. The size correction (after Kumagai and Oba) uses a static permittivity of 7.8 to 10.1 by axis. Of three sites it is on the one that is lowest at a charge of +3, by 0.76 and 1.21 eV in PBEsol. Its other charges were started only there, and on another site its levels may differ. Of the four sites that N has, only three were calculated.", "VASP then ran HSE06 on two of the defect's structures and on the perfect cell, with the atoms held. Those are the states that were stable in r²SCAN or might become so, and the hybrid hasn't tested any other charge. The valence-band top is the perfect cell's highest level, moved by r²SCAN's step from its k-point to the true top, and the gap of 2.8 eV is HSE06's by our DFT code.", "As the Fermi level rises through the gap, the defect's charge seems to go from +1 to 0. (+1/0) lies 2.60 eV above the valence-band top and 0.16 eV below the conduction-band bottom. No negative state was found to be stable in the gap.", "Counting from the valence-band top, the study from r²SCAN's energies, in the same gap, has (+1/0) at 2.54 eV.", "At a charge of +1, its nearest Ge (at first 1.78 Å away) moves about 0.15 Å inwards, and its 3 nearest Mg (at first 2.01 Å away) move about 0.1 Å outwards. At a charge of 0, with one unpaired electron and 58% of the atoms' spin on one Ge, two Mg and two N, its nearest Ge (at first 1.78 Å away) moves about 0.1 Å inwards, and its 3 nearest Mg (at first 2.01 Å away) move by under 0.05 Å on average.", "The study in r²SCAN has these doubts, which the hybrid hasn't tested. A separate search, for the crystal's doping limits, found this defect lower, with a formation energy at the valence-band top of 3.98 eV at a charge of −1, though perhaps on another site. So a stable charge or a level may be missing or wrong here.", "HSE06 often makes so wide a gap too narrow, by a few tenths of an eV or, in the widest, by over 2 eV, so levels may lie further from one edge or both than is given, and one just inside the true gap may be missed.", "The remaining notes are on the crystal's structure and ground state.", "The crystal lies 99 meV per atom above another structure of this formula, one from the Materials Project in space group Pna2_1."]}, "run_times": {"this_property": ["Our DFT code, r²SCAN single point (8 atoms, 96 k-points): 9 s on 4 vCPUs (Intel Xeon).", "Our DFT code, HSE06 single point with band energies (8 atoms, 96 k-points, bands at 2 k-points): 14 min on 16 vCPUs (Intel Xeon).", "Our DFT code, r²SCAN single point with band energies (8 atoms, 225 k-points, bands at 4 k-points): 12 s on 4 vCPUs (Intel Xeon).", "Our DFT code, r²SCAN DFPT Γ-point phonons, permittivity and Born charges with their ground state (8 atoms, 160 k-points, further k-points of its own for the field's response): 42 s on 16 vCPUs (Intel Xeon).", "pydefect, finite-size charge corrections, 12 runs: 2 to 4 s each on 4 vCPUs, summing to 32 s.", "Its runs, timed or not, include those on the perfect crystal, and the semilocal search for the defect's structures."]}}